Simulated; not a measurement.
{"formula": "Ag2Zn5Ga4", "space_group": "C2/m", "property": "optical response and colour of a metal", "method": {"name": "r²SCAN", "program": "dft", "known_error": "In our tests on 21 metals, its reflectance near 633 nm missed the measured one by 4 percentage points in the median, but by 19 to 28 in copper, TiN and AuAl₂, and in an earlier test by 38 in VN."}, "notes": ["The spectrum is that of independent particles, without local fields or spin–orbit coupling. The free electrons' damping isn't calculated, but taken as 0.1 eV. The transitions between bands are smeared by 0.1 eV, and their lifetimes, which would smooth peaks and dips, are left out.", "A reflectance is a flat surface's at normal incidence, and the colour is that of its mirror reflection in daylight. They and ε are means over polarisations. The film is free-standing and has that mean ε, and the sunlight is AM1.5G. The sphere is far smaller than the wavelength, and a value for a range is a mean over photon energy.", "The lowest plasmon is taken as the first energy at which ε₁ rises through zero with an ε₂ under 2, or under 5 if that zero is sharp. The strongest peak of energy loss can lie far higher. Over 8 eV ε₁ often grazes zero, so the plasmon can be many eV wide, and another zero could have counted. Its energy hasn't been tested against measurement."], "values": {"unscreened_plasma_energy_of_free_electrons_eV": 6.25, "least_unscreened_plasma_energy_over_polarisations_eV": 5.08, "polarisation_of_plasmon_and_onset": "in the direction in which the crystal conducts best", "lowest_plasmon_eV": 11.77, "interband_onset_eV": null, "reflectance_percent": {"450 nm": 81, "550 nm": 79, "633 nm": 80, "650 nm": 80}, "permittivity_at_633_nm": {"ε1": -30, "ε2": 27}, "interband_ε2": {"0.5 eV": 155, "0.75 eV": 119, "1 eV": 73, "1.25 eV": 62, "1.5 eV": 47, "2 eV": 26, "3 eV": 10, "5 eV": 2.3}, "plasmonic_quality_−ε1/ε2_at_633_nm": 1.1, "colour_CIELAB": {"L*": 91, "a*": 1, "b*": -1, "C*": 1}, "sunlight_absorbed_by_an_opaque_piece_percent": 19, "daylight_through_a_10_nm_film_percent": 12, "width_of_hyperbolic_range_eV": 0.0, "absorption_of_a_small_sphere_in_water_um2_per_um3": {"400 to 700 nm": 6.2, "700 to 1350 nm": 1.7}, "mean_interband_ε2_from_800_to_2500_nm": 86}, "structure": {"cell": {"a": 16.93, "b": 2.794, "c": 8.836, "beta": 117.02}, "sites": [["Ag", "4i", 0.4066, 0, 0.457], ["Zn", "2a", 0, 0, 0], ["Zn", "4i", 0.2943, 0, 0.1358], ["Zn", "4i", 0.3417, 0, 0.8808], ["Ga", "4i", 0.1728, 0, 0.3863], ["Ga", "4i", 0.4667, 0, 0.2212]], "relaxed_in": "r²SCAN", "starting_structure": "a calculated one from the Alexandria database"}, "ground_state": {"method": "r²SCAN", "program": "dft", "energy_above_hull_meV_per_atom": 117, "magnetic_order": "none"}, "notes_on_the_results": {"notes": ["The free electrons' plasma energy is 6.25 eV (7.5 along b, 6.0 at 54° from a and 5.1 at 27° from c). The plasmon is given for light polarised in the direction in which the crystal conducts best. With the transitions between bands, the lowest plasmon lies at 11.77 eV, where that polarisation's ε₁ rises through zero and ε₂, with the free electrons' part, is 0.73.", "For light polarised in the direction in which the crystal conducts best, the ε₂ of the transitions between bands is already over 1 at 0.3 eV, the lowest energy that is looked at, so no onset is given. A clear window, in which it stays under 1 just above the plasmon, is looked for only where the plasmon lies under 5 eV.", "At 633 nm, by axis, ε is −42 + 21i along b, −27 + 28i at 47° from a and −21 + 34i at 20° from c. Depending on the polarisation, the reflectance runs from 74 to 88%, a contrast of 14 points.", "The absorption of a small sphere of it in water has no strong, clear peak between 0.5 and 5 eV, but rises to 128 μm² per μm³ by 5 eV. The sphere's plasmon needs ε₁ near −3.5 and a small ε₂.", "From 1.01 eV to 1.26 eV, ε₁ is negative for one polarisation and positive for another. But to count as hyperbolic it has to be larger in size than ε₂ in both, and no such range is 0.05 eV wide. Within that stretch it comes nearest at 1.12 eV, where ε is −87 + 63i along b and 8.2 + 66i at 28° from c."]}, "run_times": {"this_property": ["r²SCAN single point with independent-particle optics (11 atoms, 400 k-points, 132 bands, k·p interpolation between the k-points): 66 s on 16 vCPUs (Intel Xeon)."]}}